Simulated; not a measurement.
{"material": "amorphous SiO₂/largely crystalline HfO₂ with an oxide layer of 75% Ca and 25% In", "family": "dipole layers between amorphous silica and largely crystalline hafnia", "design": {"dopant": "In", "codopant": "Ca", "share": 75}, "added_cations_1e14_per_cm2": {"Ca": 5.44, "In": 1.81}, "method": "Learned potentials made this structure. NEP89 quenched the two films, and PET-MAD relaxed them, and then, with every mass set to 25 u, melted the middle of the stack at 5000 K, held it at 3200 K for 4.5 ps, cooled it to 1400 K in 9 ps and then to 100 K, and relaxed it. r²SCAN at 500 eV (PAW, Γ point, dipole correction) then relaxed it for up to 12 steps, towards 0.12 eV/Å. Atoms tagged 0 stayed where the potentials put them, and those tagged 2 moved as one body. The undoped stacks' and crystalline oxides' values were calculated beforehand in the DFT code, with the same PAW files. A threshold shift is the vacuum step of a blank, which is the same stack with a layer of HfO₂, less this stack's.", "check_against_measurements": "This method missed its check: for six elements, differences between mean shifts were 0.32 V off, where 0.25 was allowed and predicting no change gives 0.44. That supports a large change's direction, and not its size. The other quantities are unchecked. No measured shift was compared for Ca. No measured shift was compared for In.", "limits": "There is no silicon channel, gate metal or fixed charge, and the layer was put at the interface by hand. The potentials have no explicit long-range electrostatics. PET-MAD's energies favour large dipoles more than r²SCAN's do, so it probably exaggerates differences between layers. The slab's free faces can set its gap. The melt's height is fixed by an assumed volume for each oxide, which the added thickness mostly repeats.", "note": "This is one small glass. Its step scatters from glass to glass by 0.6 to 1.2 V, depending on the layer, so only the mean of many is a prediction. A state's shares are as the DFT code divides it among the atoms, and another division would give other shares.", "zero_of_the_shifts": "The blank only adds HfO₂ to HfO₂, which should shift nothing, yet its vacuum step lies 0.26 ± 0.05 V from that of the stack with no layer, for an unknown cause. So the zero of these shifts is unsure by about that much, and those from the blank were mostly more negative than the measured ones.", "threshold_shift_of_all_cells_V": {"mean": -0.703, "standard_error": 0.071, "cells": 127, "mean_from_the_stack_with_no_layer": -0.442}, "r2SCAN": {"vacuum_step_hafnia_less_silica_eV": -1.124, "slab_gap_eV": 3.031, "highest_filled_state_shares": {"Si": 0.0, "O": 0.92, "Hf": 0.06, "In": 0.0, "Ca": 0.01}, "lowest_empty_state_shares": {"Si": 0.0, "O": 0.41, "Hf": 0.59, "In": 0.0, "Ca": 0.0}, "threshold_shift_V": -0.036, "largest_force_left_eV_per_angstrom": 0.106, "dopants": {"Ca": {"effective_coordination_number": 5.08, "oxygen_bond_angstrom": 2.373, "share_of_its_oxygens_on_Si": 0.58, "share_of_its_oxygens_on_Hf": 0.5}, "In": {"effective_coordination_number": 4.91, "oxygen_bond_angstrom": 2.134, "share_of_its_oxygens_on_Si": 0.0, "share_of_its_oxygens_on_Hf": 1.0}}, "Si_O_Si_bridges": 45, "oxygens_on_one_Si": 7, "O_O_bonds": 0}, "structure_from_the_learned_potentials": {"cell_angstrom": [10.5, 10.5, 29.0], "elements": "Si Si O O Si O Si O Si Si O O O O O O Si O O Si O O Si O O O O O Si O O O O Si O O Si Si O O Si O Si Si O O Si Si O O O O O O Si O O O O O O O Si O O Si O Si Si O O Si O O O O O O Hf O Hf O O O Hf O O O O O O O Hf O O Hf O O O Hf O Hf Hf Hf Hf O Hf O Hf Hf O Hf O O O O O Hf O O Hf Hf O O Hf Hf O O O O O O O O O Hf Hf O O O Hf O Hf Hf In Ca O Ca O O O O O O Ca O Ca Ca O In Ca", "tags": "01010000111000011101111001001111111001100001110001010110001110011110111022211112211121111122122211112122122121122121211221212111121112221121111211111111111111111", "positions_angstrom": [[4.026, 0.804, 6.157], [7.736, 3.682, 11.886], [7.85, 9.579, 5.311], [7.18, 5.114, 12.228], [6.425, 9.243, 6.068], [7.815, 1.216, 8.524], [9.622, 6.257, 5.986], [5.628, 2.714, 8.804], [4.79, 7.44, 10.952], [2.664, 2.688, 10.632], [1.058, 5.759, 12.073], [0.784, 2.546, 5.466], [5.471, 4.987, 5.517], [0.204, 5.222, 5.286], [9.85, 6.064, 7.605], [5.666, 7.549, 9.622], [6.861, 2.039, 9.537], [2.052, 9.947, 9.603], [6.724, 6.075, 7.578], [6.728, 6.34, 9.185], [10.243, 4.12, 9.546], [3.535, 3.932, 10.115], [10.211, 3.055, 10.786], [9.876, 7.841, 5.639], [8.093, 5.905, 5.476], [4.054, 8.892, 11.155], [2.8, 4.302, 5.405], [1.184, 4.244, 7.478], [6.83, 6.388, 13.167], [6.191, 1.06, 10.644], [1.366, 6.223, 9.426], [2.167, 1.972, 9.277], [5.092, 0.634, 13.102], [4.768, 4.069, 9.077], [5.805, 5.091, 9.735], [3.598, 0.368, 7.69], [8.024, 10.09, 8.434], [1.921, 6.483, 10.962], [6.19, 5.841, 14.56], [4.524, 2.376, 6.001], [1.084, 0.961, 5.769], [5.212, 10.276, 5.684], [9.383, 9.387, 5.88], [9.016, 0.018, 11.309], [9.379, 3.661, 12.111], [9.714, 1.451, 10.779], [1.238, 4.073, 5.867], [2.177, 0.593, 8.479], [4.113, 4.438, 7.658], [7.756, 0.237, 12.447], [6.049, 7.687, 5.67], [3.541, 6.393, 10.989], [2.629, 0.649, 5.288], [8.394, 9.725, 9.983], [6.377, 1.126, 12.247], [6.734, 9.429, 7.671], [9.28, 9.691, 7.486], [1.032, 0.646, 7.357], [7.686, 3.206, 10.322], [1.251, 3.066, 11.366], [1.572, 8.069, 11.232], [10.432, 10.447, 5.188], [4.257, 4.004, 6.1], [6.883, 2.6, 12.734], [8.114, 6.564, 9.884], [2.487, 9.388, 11.043], [9.871, 9.469, 12.111], [0.467, 5.274, 8.498], [3.35, 1.07, 13.082], [5.622, 7.22, 12.344], [3.614, 1.877, 11.616], [6.55, 6.152, 5.984], [5.533, 9.863, 23.001], [7.999, 8.444, 21.658], [2.984, 9.987, 23.114], [6.731, 1.918, 17.104], [10.335, 0.323, 14.964], [8.004, 9.989, 16.452], [6.241, 3.998, 16.158], [0.006, 10.014, 23.157], [9.835, 1.44, 22.804], [3.264, 0.224, 14.638], [0.284, 8.394, 21.106], [6.331, 4.042, 18.409], [9.602, 4.777, 22.671], [4.553, 0.261, 18.536], [1.847, 10.103, 19.467], [9.516, 9.588, 19.042], [7.881, 2.53, 19.869], [0.287, 4.78, 21.136], [3.095, 6.644, 23.042], [8.023, 4.592, 21.487], [2.85, 1.318, 18.924], [0.598, 3.103, 22.95], [8.468, 6.47, 23.132], [6.755, 10.048, 21.431], [4.272, 2.763, 19.287], [7.585, 6.608, 19.698], [5.39, 5.109, 20.941], [2.703, 6.406, 16.982], [5.563, 1.388, 21.195], [4.213, 8.677, 18.936], [4.238, 8.326, 22.552], [1.928, 3.099, 21.425], [8.001, 8.694, 17.84], [2.751, 8.353, 21.138], [1.64, 10.05, 21.508], [1.535, 2.798, 19.47], [4.29, 1.14, 22.805], [9.222, 1.02, 19.471], [5.771, 8.435, 17.762], [9.66, 8.119, 22.709], [0.408, 6.53, 23.013], [3.918, 6.718, 18.96], [2.828, 4.891, 21.197], [10.0, 1.883, 17.962], [5.816, 1.83, 23.812], [4.508, 4.808, 18.964], [2.448, 8.364, 17.672], [8.686, 3.05, 23.513], [6.964, 6.418, 21.614], [0.921, 3.559, 17.572], [8.074, 0.96, 22.083], [0.109, 1.138, 21.026], [4.358, 5.027, 22.706], [0.694, 8.354, 18.78], [1.014, 5.616, 16.145], [7.632, 7.028, 16.604], [4.876, 5.475, 16.939], [3.514, 3.104, 22.875], [2.204, 1.656, 17.13], [7.232, 0.05, 19.436], [9.829, 4.648, 18.144], [5.586, 6.856, 22.988], [2.768, 1.235, 21.283], [1.721, 6.554, 21.443], [6.114, 1.846, 18.964], [8.218, 4.154, 15.774], [6.046, 4.383, 23.492], [2.704, 4.536, 17.895], [5.698, 7.292, 15.974], [9.887, 7.748, 17.397], [1.504, 1.206, 15.282], [6.875, 2.897, 22.573], [9.376, 5.852, 16.46], [8.66, 9.324, 14.278], [2.296, 2.223, 13.698], [3.975, 8.711, 13.737], [1.265, 6.644, 19.432], [5.858, 8.887, 14.86], [8.163, 7.274, 13.31], [3.652, 7.233, 15.437], [5.286, 8.63, 20.742], [5.243, 2.771, 15.172], [5.412, 0.578, 15.716], [0.52, 2.983, 15.632], [0.979, 4.128, 13.635], [8.861, 1.814, 16.034], [2.428, 10.316, 12.358], [8.187, 4.628, 19.327], [9.493, 7.319, 11.417]]}, "structure_after_r2SCAN": {"cell_angstrom": [10.5, 10.5, 29.0], "elements": "Si Si O O Si O Si O Si Si O O O O O O Si O O Si O O Si O O O O O Si O O O O Si O O Si Si O O Si O Si Si O O Si Si O O O O O O Si O O O O O O O Si O O Si O Si Si O O Si O O O O O O Hf O Hf O O O Hf O O O O O O O Hf O O Hf O O O Hf O Hf Hf Hf Hf O Hf O Hf Hf O Hf O O O O O Hf O O Hf Hf O O Hf Hf O O O O O O O O O Hf Hf O O O Hf O Hf Hf In Ca O Ca O O O O O O Ca O Ca Ca O In Ca", "tags": "01010000111000011101111001001111111001100001110001010110001110011110111022211112211121111122122211112122122121122121211221212111121112221121111211111111111111111", "positions_angstrom": [[4.026, 0.804, 6.157], [7.769, 3.727, 11.851], [7.85, 9.579, 5.311], [7.209, 5.155, 12.204], [6.425, 9.243, 6.068], [7.815, 1.216, 8.524], [9.622, 6.257, 5.986], [5.628, 2.714, 8.804], [4.802, 7.482, 10.911], [2.682, 2.696, 10.597], [1.058, 5.789, 12.003], [0.784, 2.546, 5.466], [5.471, 4.987, 5.517], [0.204, 5.222, 5.286], [9.85, 6.064, 7.605], [5.67, 7.566, 9.575], [6.876, 2.058, 9.527], [2.024, 9.967, 9.607], [6.724, 6.075, 7.578], [6.731, 6.349, 9.177], [10.251, 4.14, 9.542], [3.541, 3.958, 10.113], [10.237, 3.071, 10.776], [9.876, 7.841, 5.639], [8.093, 5.905, 5.476], [4.066, 8.931, 11.106], [2.8, 4.302, 5.405], [1.184, 4.244, 7.478], [6.868, 6.456, 13.107], [6.235, 1.07, 10.638], [1.384, 6.249, 9.384], [2.182, 1.995, 9.238], [5.132, 0.698, 13.075], [4.777, 4.076, 9.074], [5.808, 5.103, 9.733], [3.598, 0.368, 7.69], [8.024, 10.09, 8.434], [1.938, 6.522, 10.916], [6.218, 5.945, 14.509], [4.524, 2.376, 6.001], [1.084, 0.961, 5.769], [5.212, 10.276, 5.684], [9.383, 9.387, 5.88], [9.054, 0.044, 11.293], [9.404, 3.684, 12.085], [9.733, 1.474, 10.749], [1.238, 4.073, 5.867], [2.177, 0.593, 8.479], [4.113, 4.438, 7.658], [7.808, 0.273, 12.439], [6.049, 7.687, 5.67], [3.555, 6.435, 10.949], [2.629, 0.649, 5.288], [8.411, 9.732, 9.984], [6.432, 1.16, 12.234], [6.734, 9.429, 7.671], [9.28, 9.691, 7.486], [1.032, 0.646, 7.357], [7.699, 3.237, 10.294], [1.277, 3.076, 11.342], [1.586, 8.097, 11.218], [10.432, 10.447, 5.188], [4.257, 4.004, 6.1], [6.929, 2.639, 12.706], [8.117, 6.581, 9.871], [2.496, 9.419, 11.039], [9.934, 9.514, 12.09], [0.467, 5.274, 8.498], [3.401, 1.122, 13.048], [5.657, 7.269, 12.286], [3.645, 1.864, 11.548], [6.55, 6.152, 5.984], [5.588, 10.124, 22.846], [8.053, 8.705, 21.503], [3.038, 10.248, 22.959], [6.79, 2.131, 16.986], [10.391, 0.414, 14.943], [7.978, 10.18, 16.33], [6.261, 4.15, 16.028], [0.061, 10.276, 23.002], [9.889, 1.701, 22.649], [3.31, 0.314, 14.614], [0.34, 8.636, 20.952], [6.376, 4.252, 18.301], [9.656, 5.039, 22.516], [4.601, 0.498, 18.392], [1.88, 10.364, 19.322], [9.543, 9.823, 18.902], [7.935, 2.771, 19.751], [0.348, 5.052, 20.989], [3.149, 6.905, 22.887], [8.077, 4.853, 21.332], [2.902, 1.565, 18.801], [0.653, 3.364, 22.796], [8.522, 6.731, 22.977], [6.809, 10.309, 21.276], [4.312, 3.006, 19.18], [7.653, 6.881, 19.534], [5.453, 5.362, 20.792], [2.694, 6.616, 16.918], [5.617, 1.649, 21.04], [4.249, 8.915, 18.801], [4.292, 8.588, 22.397], [1.982, 3.36, 21.27], [8.031, 8.896, 17.728], [2.805, 8.614, 20.983], [1.694, 10.311, 21.353], [1.566, 3.034, 19.329], [4.344, 1.401, 22.65], [9.263, 1.256, 19.34], [5.805, 8.655, 17.631], [9.714, 8.38, 22.554], [0.462, 6.791, 22.858], [3.96, 6.954, 18.814], [2.883, 5.153, 21.042], [10.029, 2.105, 17.827], [5.87, 2.092, 23.658], [4.548, 5.03, 18.838], [2.499, 8.633, 17.537], [8.74, 3.311, 23.358], [7.018, 6.68, 21.459], [0.954, 3.762, 17.422], [8.128, 1.221, 21.928], [0.157, 1.401, 20.874], [4.412, 5.288, 22.551], [0.728, 8.62, 18.614], [1.047, 5.755, 16.026], [7.685, 7.226, 16.495], [4.914, 5.63, 16.838], [3.568, 3.365, 22.72], [2.25, 1.886, 17.019], [7.275, 0.292, 19.294], [9.873, 4.873, 18.01], [5.641, 7.117, 22.834], [2.822, 1.496, 21.128], [1.776, 6.815, 21.289], [6.161, 2.087, 18.84], [8.252, 4.323, 15.661], [6.1, 4.644, 23.338], [2.728, 4.754, 17.799], [5.73, 7.433, 15.899], [9.945, 7.991, 17.21], [1.553, 1.319, 15.214], [6.93, 3.158, 22.418], [9.411, 6.037, 16.305], [8.76, 9.38, 14.262], [2.369, 2.303, 13.628], [4.003, 8.812, 13.673], [1.331, 6.914, 19.241], [5.896, 8.98, 14.748], [8.208, 7.328, 13.251], [3.676, 7.392, 15.379], [5.342, 8.883, 20.594], [5.227, 2.91, 15.097], [5.478, 0.686, 15.68], [0.551, 3.109, 15.494], [1.101, 4.22, 13.579], [8.902, 1.983, 15.886], [2.465, 10.345, 12.356], [8.22, 4.872, 19.178], [9.526, 7.38, 11.352]]}, "run_times": ["melt and quench of 2 cells with the learned potential PET-MAD, 64 runs (161 atoms): 2,178 to 7,550 s each on 4 vCPUs (AMD EPYC, Intel Xeon).", "r²SCAN relaxation, 127 runs (161 atoms): 115 to 838 s each on 16 vCPUs (AMD EPYC, Intel Xeon).", "HSE06 single point, 4 runs (161 atoms): 594 to 730 s each on 16 vCPUs (AMD EPYC)."]}